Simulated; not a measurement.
{"formula": "BaCaPt2", "space_group": "P-6m2", "property": "electric field gradients and quadrupole couplings", "method": {"name": "r²SCAN", "program": "dft", "known_error": "These runs use's own PAW data, which differ from the ground state's."}, "notes": ["The gradients are for atoms at rest. Vzz is the tensor's principal value of largest size. A coupling is the size of eQVzz/h, for the isotope's tabulated quadrupole moment Q (Stone, IAEA, INDC(NDS)-0833, 2021).", "Spin–orbit coupling is left out, which can move the gradients at and beside Pt. In our tests it moved some heavy elements' by next to nothing, and Bi's in Bi₂Se₃ by over half.", "We haven't compared a gradient at Pt with measurement, so the known error doesn't cover it."], "caution": "Some of these results are doubtful; see the notes after them.", "values": {"sites": {"Ba": {"Vzz_1e21_V_per_m2": 9.99, "asymmetry": 0.0, "isotope": "137Ba", "quadrupole_coupling_size_MHz": 57.0, "highest_NQR_line_MHz": 28.5}, "Ca": {"Vzz_1e21_V_per_m2": 2.71, "asymmetry": 0.0, "isotope": "43Ca", "quadrupole_coupling_size_MHz": 2.67, "highest_NQR_line_MHz": 0.573}, "Pt": {"Vzz_1e21_V_per_m2": -40.4, "asymmetry": 0.0, "Vzz_axis": "along c (towards a neighbouring Pt)"}}}, "structure": {"cell": {"a": 4.811, "c": 5.467}, "sites": [["Ba", "1a", 0, 0, 0], ["Ca", "1d", "1/3", "2/3", 0.5], ["Pt", "2i", "2/3", "1/3", 0.2563]], "relaxed_in": "r²SCAN", "starting_structure": "a calculated one from the Open Quantum Materials Database"}, "ground_state": {"method": "r²SCAN", "program": "dft", "energy_above_hull_meV_per_atom": 65, "magnetic_order": "none"}, "notes_on_the_results": {"notes": ["By Löwdin's projections in the DFT code, Pt's d orbitals hold 9.18 electrons, and dxy + dx²−y² − (dxz + dyz)/2 − dz² is +0.11, with z along the axis of Vzz. These counts move charge from anions to cations, so they compare only between sites with like neighbours, and to about 0.03 electron. A positive imbalance makes Vzz more positive, but uneven p orbitals, which aren't counted, often outweigh it.", "The gradient at Pt is what is left of large parts that cancel.", "At Ba and Ca, a coarser mesh of k-points may change the gradient by up to a quarter, or by 0.04 × 10²¹ V/m² where it is small."]}, "run_times": {"this_property": ["r²SCAN single point with electric field gradients (4 atoms, 11,109 k-points): 63 s on 4 vCPUs (Intel Xeon).", "r²SCAN single point with electric field gradients on a coarser k-mesh as a check (4 atoms, 4,335 k-points): 37 s on 4 vCPUs (Intel Xeon).", "r²SCAN single point (4 atoms, 2,352 k-points): 67 s on 4 vCPUs (Intel Xeon).", "Together these used 11 vCPU-minutes."]}}